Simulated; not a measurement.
{"series": "Ir(CH2CHCH2)(CO)*, on the clean faces of conductors", "what_changes": "the face", "about": "These values are gathered from the members' own records, and the series may have further members that aren't given here. A pair of members is compared in the methods that have both. The methods disagree on it if two put it in opposite orders, each by more than any stated margin, and it's otherwise too close to tell if one is within that margin. Signs are counted likewise. A percentage is null where the mean size is within the margin. Agreement between methods doesn't show that they're right.", "quantities": [{"quantity": "the energy of Ir(solid) + 4 CH4(g) + H2O(g) → Ir(CH2CHCH2)(CO)* + 6.5 H2(g), in eV", "methods_and_checks": ["Plane-wave PAW DFT. rev-vdW-DF2 made the structures and vibrations, from starts that learned potentials proposed, and r²SCAN+rVV10, optB88-vdW and RPBE are single points on those structures. optB88-vdW is close kin to rev-vdW-DF2, so their agreement shows little, and RPBE has no dispersion, so it binds large fragments too weakly. A star marks what is adsorbed. Each fragment is alone in its cell on a clean face, where a film that grows is crowded and rough. Energies are electronic, with no zero-point energy unless they say so. Against 9 binding energies of H, O and small molecules on Ru, Rh and Ir, derived from measurements, the mean absolute error was 0.33 eV (29% of the mean size) in rev-vdW-DF2, 0.49 (43%) in r²SCAN+rVV10, 0.33 (29%) in optB88-vdW and 0.29 (25%) in RPBE. In rev-vdW-DF2, all of them were too strong. RPBE's error is mostly that of NH₃ and two alkanes, which it binds too weakly or not at all. In rev-vdW-DF2, 7 differences between them of over 0.2 eV (0.61 on average) were 25% off, and 100% had the right sign. So rev-vdW-DF2 missed our pass mark (0.2 eV and 25%, with differences under 50% off and 85% right in sign). Trends between faces are barely tested. No measured case had a halogen, a precursor or a large ligand, or was on Mo or a compound. In all 26 whole reactions that were checked against tabulated enthalpies (of metal halides, carbonyls and RuO₄), all four methods put the way from the gaseous precursor to the film too far uphill, by a mean 1.6 to 1.9 eV a molecule (47% to 57% of the mean size). Their spread doesn't show this error, and how it's shared among the steps is unknown."], "members": [{"member": "Ir(100)", "rev-vdW-DF2": 2.67, "r²SCAN+rVV10": 2.89, "optB88-vdW": 2.61, "RPBE": 4.15}, {"member": "Ir(111)", "rev-vdW-DF2": 3.61, "r²SCAN+rVV10": 3.89, "optB88-vdW": 3.48, "RPBE": 4.77}, {"member": "Ir(211)", "rev-vdW-DF2": 2.05, "r²SCAN+rVV10": 2.25, "optB88-vdW": 1.97, "RPBE": 3.43}, {"member": "IrAl(110)", "rev-vdW-DF2": 3.62, "r²SCAN+rVV10": 3.98, "optB88-vdW": 3.49, "RPBE": 4.7}, {"member": "IrSi(011)", "rev-vdW-DF2": 3.39, "r²SCAN+rVV10": 3.68, "optB88-vdW": 3.3, "RPBE": 4.59}], "agreement": {"margin": 0.05, "all methods but RPBE": {"on_each_member's_sign": {"agree": 5, "disagree": 0}, "on_each_pair's_order": {"agree": 9, "disagree": 0, "too_close_to_tell": 1}}, "all methods": {"on_each_member's_sign": {"agree": 5, "disagree": 0}, "on_each_pair's_order": {"agree": 9, "disagree": 1}}, "r²SCAN+rVV10 against rev-vdW-DF2": {"on_each_member's_sign": {"agree": 5, "disagree": 0}, "on_each_pair's_order": {"agree": 9, "disagree": 0, "too_close_to_tell": 1}, "mean_difference": 0.27, "mean_absolute_difference_as_percent_of_the_mean_size": 8.8, "mean_absolute_difference_in_changes_between_members_as_percent_of_their_mean_size": 9.6}, "optB88-vdW against rev-vdW-DF2": {"on_each_member's_sign": {"agree": 5, "disagree": 0}, "on_each_pair's_order": {"agree": 9, "disagree": 0, "too_close_to_tell": 1}, "mean_difference": -0.098, "mean_absolute_difference_as_percent_of_the_mean_size": 3.2, "mean_absolute_difference_in_changes_between_members_as_percent_of_their_mean_size": 4.7}, "RPBE against rev-vdW-DF2": {"on_each_member's_sign": {"agree": 5, "disagree": 0}, "on_each_pair's_order": {"agree": 9, "disagree": 0, "too_close_to_tell": 1}, "mean_difference": 1.26, "mean_absolute_difference_as_percent_of_the_mean_size": 41.1, "mean_absolute_difference_in_changes_between_members_as_percent_of_their_mean_size": 25.0}}}]}